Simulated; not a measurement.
{"formula": "Sc2Hf4Ga3N3", "space_group": "C2/c", "property": "Bader charges", "method": {"name": "r²SCAN, with Bader's analysis of the density", "program": "our DFT code", "known_error": "In our tests on over 100 crystals, our DFT code's and VASP's mean charges of an element differed by 0.01 e in the median, and by about 0.3 e at most, in perchlorates, where our DFT code's match a calculation with all the electrons."}, "notes": ["A Bader charge is not an oxidation state: in a salt it's usually smaller, and in an alloy it also counts how the atoms share the space.", "Our own script averages the atoms' charges, and gives any maximum of the density on a bond between two like atoms of a non-metal or metalloid to those atoms.", "Electrons between the atoms, as in an electride, count as an atom's unless the density has a maximum there.", "The values leave out spin–orbit coupling."], "values": {"mean_charges_e": {"Sc": 1.57, "Hf": 1.6, "Ga": -1.17, "N": -2.0}, "mean_basin_volumes_Å3": {"Sc": 10.5, "Hf": 14.0, "Ga": 23.9, "N": 12.6}}, "structure": {"cell": {"a": 9.689, "b": 5.596, "c": 14.121, "beta": 103.25}, "sites": [["Sc", "8f", 0.0512, 0.082, 0.9085], ["Hf", "8f", 0.1124, 0.4132, 0.0878], ["Hf", "8f", 0.2224, 0.4182, 0.4122], ["Ga", "4e", 0, 0.5617, 0.25], ["Ga", "8f", 0.178, 0.0942, 0.2508], ["N", "4c", 0.25, 0.25, 0], ["N", "8f", 0.084, 0.2516, 0.5]], "relaxed_in": "r²SCAN", "starting_structure": "a calculated one from the Open Quantum Materials Database"}, "ground_state": {"method": "r²SCAN", "program": "our DFT code", "energy_above_hull_meV_per_atom": 98, "magnetic_order": "none"}, "run_times": {"this_property": ["Our DFT code, r²SCAN single point with Bader charges (24 atoms, 243 k-points): 80 s on 16 vCPUs (Intel Xeon)."]}}